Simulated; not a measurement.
{"formula": "RuPt7", "space_group": "Fm-3m", "property": "relaxed structure and formation energy", "method": {"name": "r²SCAN", "program": "dft", "known_error": "On alloys and other crystals with few anions or none in our tests, it missed measured formation enthalpies by 0.05 eV per atom and volumes by 1.5% on average. Its competing phases and elements may have used any of our builds. Put on one zero, their energies agreed within 0.13 meV per atom in nine of ten, but about one magnetic run in fifty ended in another state."}, "notes": ["A learned potential took the relaxation's first steps, and DFT finished it. No distortion of lower symmetry was looked for, except any that an order of spins or orbitals brings, so the crystal may be unstable against one.", "The values with spin–orbit coupling rest on a further run, with no atom moved and the spins started along c. All the others leave it out.", "The hull is built from a list of measured and predicted phases of these elements, in the same method. Most of those were relaxed by a learned potential and then loosely by DFT, which in a few left the potential's cell as it was.", "In our tests the cohesive energies of 22 transition metals missed by 0.4 eV per atom on average, and a compound carries its elements' errors in proportion.", "The states at the Fermi level are averaged over about 0.1 eV.", "A label such as Pt1 counts that element's sites, in the structure's order.", "The formation energy is relative to hcp Ru and fcc Pt.", "Our list of phases has no other structure of this formula, so none was compared.", "The magnetic orders were compared without spin–orbit coupling, which is strong on Ru, and can change which is lowest.", "r²SCAN can give a metal moments that are too large, or that the real one lacks, and can choose the wrong order."], "caution": "Some of these results are doubtful; see the notes after them.", "values": {"formation_energy_eV_per_atom": 0.026, "energy_above_hull_meV_per_atom": 35, "cohesive_energy_eV_per_atom": 5.73, "band_gap_eV": 0.0, "states_at_fermi_level_per_eV_per_atom": 1.49, "unenhanced_sommerfeld_coefficient_mJ_per_K2_per_mol_of_atoms": 3.5, "density_g_per_cm3": 20.06, "volume_Å3_per_atom": 15.18, "magnetic_order": "antiferromagnetic", "kind_of_order_is_decided_in_this_method": true, "net_moment_μB_per_formula_unit": 0.0, "formation_energy_with_spin_orbit_eV_per_atom": 0.029, "band_gap_with_spin_orbit_eV": 0.0, "states_at_fermi_level_with_spin_orbit_per_eV_per_atom": 1.43, "dimensions_of_bonding": 3, "is_polar": false, "nearest_neighbours_Å": {"Pt–Pt": 2.78, "Ru–Pt": 2.78}, "neighbours": {"Ru": "12 Pt at 2.78 Å [cuboctahedron]", "Pt1": "12 Pt at 2.78 Å [cuboctahedron]", "Pt2": "2 Ru at 2.78 Å and 10 Pt at 2.78 Å [cuboctahedron]"}, "lowest_mixture_of_other_formulas": [{"formula": "Pt", "share_of_atoms": 0.75}, {"formula": "RuPt", "space_group": "P4/nmm", "share_of_atoms": 0.25, "formation_energy_eV_per_atom": -0.037, "structure_is_from": "Alexandria"}], "energy_above_that_mixture_meV_per_atom": 35}, "structure": {"cell": {"a": 7.86}, "sites": [["Ru", "4a", 0, 0, 0], ["Pt", "4b", 0.5, 0.5, 0.5], ["Pt", "24d", 0, 0.25, 0.25]], "relaxed_in": "r²SCAN", "before_relaxation": {"source": "a calculated one from the Alexandria database", "space_group": "Fm-3m", "cell": {"a": 7.908}, "sites": [["Ru", "4a", 0, 0, 0], ["Pt", "4b", 0.5, 0.5, 0.5], ["Pt", "24d", 0, 0.25, 0.25]]}}, "notes_on_the_results": {"notes": ["The relaxed crystal is itself among the listed phases, one from Alexandria.", "In its magnetic order, a distortion strains the crystal by up to 0.3%, which is averaged out in the structure that is given."]}, "run_times": {"relaxation_and_ground_state": ["The learned potential PET-MAD, first guess at the structure, which DFT may not use (8 atoms): 16 s on 4 vCPUs (AMD EPYC).", "r²SCAN single point, 10 runs: from 3 s (8 atoms, 7×7×7 k-mesh, light settings) to 44 s (16 atoms, 392 k-points, spin-polarised) on 4 vCPUs, summing to 2.4 min.", "r²SCAN single point, 3 runs (16 atoms, spin-polarised, light settings): from 8 s (216 k-points) to 15 s (256 k-points) on 16 vCPUs, summing to 35 s.", "r²SCAN relaxation, 5 runs (spin-polarised): from 18 s (8 atoms, 7×7×7 k-mesh, 4 steps) to 47 s (8 atoms, 7×7×7 k-mesh, 5 steps) on 4 vCPUs (AMD EPYC), summing to 2.5 min.", "r²SCAN relaxation, 2 runs (8 atoms, 9×9×9 k-mesh, spin-polarised, 7 steps): 16 to 18 s each on 16 vCPUs.", "r²SCAN single point (8 atoms, 7×7×7 k-mesh, spin-polarised, light settings): 62 s on 4 vCPUs (Intel Xeon 6975P-C).", "r²SCAN single point with band energies (16 atoms, 392 k-points, bands at 100 k-points, spin-polarised): 24 s on 16 vCPUs (AMD EPYC).", "r²SCAN single point with density of states (16 atoms, 72 k-points, 576-point k-mesh for the density of states, spin-polarised): 35 s on 4 vCPUs (AMD EPYC 9R45).", "r²SCAN+SOC single point with density of states (16 atoms, 72 k-points, 576-point k-mesh for the density of states): 4.2 min on 16 vCPUs (AMD EPYC).", "Together these used 2.0 vCPU-hours."]}}